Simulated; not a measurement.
{"material": "amorphous LaSmO₃ on GaN", "family": "amorphous insulators on GaN and silicon carbide", "design": {"channel": "GaN", "host": "Sm", "guest": "La", "share": 0.5, "nitrogen": 0}, "what": "one cell of amorphous LaSmO₃", "formula": "La19Sm19O57", "method": "Quenched from the melt with the learned potential PET-MAD, which also gave the vibrations, and relaxed with its cell in r²SCAN (our DFT code). The gap with vibrations is from one snapshot, so its difference from the gap at rest is noisy. A gap is at Γ. It passes over one filled level for every 20 anions, and up to as many empty ones that are spread over fewer than ten atoms. The optical permittivity is from r²SCAN in VASP.", "check_against_measurements": {"summary": "Barriers for holes were compared with 18 photoemission values from three groups, mostly of simple oxides on GaN. A change of insulator within one group's values was 0.63 eV off, against 1.03 eV for predicting no change, but among the metal oxides alone it was hardly better than predicting no change. Barriers for electrons failed the same check (1.6 eV off, no better than no change), and oxynitrides, the interface's own dipole and the other properties are unchecked.", "properties": {"barrier for holes": {"bar": "missed, with an error in a change of 0.63 eV, where 0.5 was allowed and predicting no change gives 1.03", "least_change_taken_as_resolved": "0.65 eV"}}, "failed": {"barrier for electrons": "an error in a change of 1.63 eV, against a bar of 0.50 and 1.60 for predicting no change"}}, "known_limit": "Against 12 measured cases on GaN and SiC, ten of this method's conduction edges were within about 0.8 eV, as often high as low. MgO's was about 3 eV too low, and that of an oxide of Al and Ti 1.5 eV too high. So a change in the barrier for electrons between insulators was no better than predicting none. Where our DFT code holds a lanthanide's 4f shell in the core, it uses pslibrary's PAW files with an added f projector. That projector was set by agreement with VASP, so a repeat in VASP isn't wholly independent.", "caveats": ["The learned potential treated Sm as Y. DFT has Sm with its 4f shell in the core, so the edges leave out any 4f levels.", "By our own rule, a cell is partly crystallised if its cations' strongest Bragg peak is over half a perfect crystal's. Glassy ones have 0.15 to 0.4 of it, and some lie between.", "The hybrid's gaps of these glasses can miss those of real films by about 2 eV either way. Silica's is 9.9 eV against a measured 8.9 (Afanas'ev and Stesmans, 2000), and MgO's barriers on GaN are 2.3 eV for holes and 0.1 for electrons, against a measured 1.2 and 2.8 (Supardan and colleagues, 2019)."], "quench_ps": 13.8, "partly_crystallised": false, "density_g_cm3": 6.214, "optical_permittivity_zz": 3.98, "gap_ev": {"r2scan": 3.561, "hse06": 4.53, "dielectric_dependent_pbe0": 5.272, "dielectric_dependent_pbe0_with_vibrations": 5.077}, "cations": {"La": {"anions_around": 6.263, "median_bond_angstrom": 2.478}, "Sm": {"anions_around": 5.684, "median_bond_angstrom": 2.339}}, "largest_force_left_ev_angstrom": 0.037, "structure_from_learned_potential": {"lattice_angstrom": [[11.807, 0.0, 0.0], [0.0, 11.807, 0.0], [0.0, 0.0, 11.807]], "sites_fractional": [["O", 0.3311, 0.7945, 0.3477], ["O", 0.5905, 0.9816, 0.1078], ["Sm", 0.9834, 0.2943, 0.6648], ["La", 0.1019, 0.5473, 0.5589], ["La", 0.3436, 0.5696, 0.3623], ["O", 0.7072, 0.06, 0.8554], ["Sm", 0.0899, 0.5849, 0.1773], ["O", 0.1854, 0.9706, 0.8136], ["La", 0.3786, 0.5925, 0.6864], ["Sm", 0.0088, 0.8364, 0.6583], ["Sm", 0.2283, 0.0601, 0.6517], ["La", 0.4335, 0.8941, 0.205], ["O", 0.8985, 0.1841, 0.0274], ["O", 0.5769, 0.1913, 0.2329], ["La", 0.8383, 0.5743, 0.8431], ["Sm", 0.7658, 0.2356, 0.8989], ["Sm", 0.9766, 0.0314, 0.4376], ["O", 0.0274, 0.5222, 0.999], ["O", 0.6558, 0.9482, 0.6499], ["O", 0.005, 0.3802, 0.4884], ["O", 0.0179, 0.7444, 0.1247], ["Sm", 0.821, 0.0399, 0.6998], ["La", 0.2671, 0.3034, 0.8367], ["O", 0.4632, 0.7294, 0.8107], ["O", 0.4548, 0.5017, 0.526], ["La", 0.8636, 0.6015, 0.3947], ["O", 0.5193, 0.2519, 0.5236], ["O", 0.5656, 0.7515, 0.5399], ["Sm", 0.6876, 0.9124, 0.9587], ["O", 0.4417, 0.4113, 0.7362], ["O", 0.264, 0.1956, 0.4652], ["La", 0.5572, 0.41, 0.8931], ["La", 0.1428, 0.1026, 0.1637], ["Sm", 0.3575, 0.3342, 0.5725], ["Sm", 0.4841, 0.1282, 0.043], ["O", 0.1344, 0.3733, 0.2039], ["La", 0.533, 0.1006, 0.7203], ["O", 0.3914, 0.8225, 0.0371], ["O", 0.001, 0.7124, 0.5154], ["Sm", 0.0398, 0.1064, 0.8891], ["Sm", 0.126, 0.5596, 0.8509], ["La", 0.9433, 0.3652, 0.0926], ["Sm", 0.4129, 0.8427, 0.5141], ["O", 0.9754, 0.4663, 0.7351], ["O", 0.8211, 0.0105, 0.3271], ["O", 0.7402, 0.7627, 0.8617], ["O", 0.9504, 0.9517, 0.7978], ["O", 0.2854, 0.4891, 0.9293], ["O", 0.4679, 0.0213, 0.8904], ["O", 0.8864, 0.1657, 0.5529], ["O", 0.7458, 0.4487, 0.4442], ["O", 0.2722, 0.6988, 0.5527], ["O", 0.929, 0.5077, 0.2475], ["Sm", 0.6229, 0.7518, 0.7205], ["La", 0.849, 0.2898, 0.3969], ["O", 0.1213, 0.9417, 0.5435], ["O", 0.4193, 0.3779, 0.2721], ["Sm", 0.1424, 0.3111, 0.3776], ["O", 0.217, 0.4729, 0.7019], ["O", 0.3546, 0.1912, 0.7003], ["O", 0.0072, 0.6988, 0.788], ["O", 0.1549, 0.2226, 0.9964], ["Sm", 0.3472, 0.8823, 0.8536], ["O", 0.2245, 0.7198, 0.8951], ["O", 0.3483, 0.0766, 0.1802], ["O", 0.8238, 0.9313, 0.0736], ["O", 0.6496, 0.2811, 0.7539], ["O", 0.4087, 0.2807, 0.9688], ["O", 0.1232, 0.1992, 0.7304], ["O", 0.0592, 0.9247, 0.3056], ["O", 0.9015, 0.1903, 0.787], ["O", 0.7901, 0.3004, 0.2152], ["O", 0.0739, 0.9926, 0.0394], ["O", 0.8748, 0.9215, 0.5602], ["La", 0.0521, 0.8251, 0.9463], ["La", 0.3059, 0.3864, 0.1081], ["O", 0.2831, 0.5837, 0.1584], ["O", 0.7825, 0.4222, 0.9516], ["O", 0.5044, 0.5056, 0.0564], ["La", 0.4463, 0.1608, 0.3647], ["O", 0.7886, 0.762, 0.328], ["La", 0.6059, 0.3787, 0.188], ["La", 0.7536, 0.1059, 0.1626], ["Sm", 0.1509, 0.7962, 0.4095], ["La", 0.622, 0.4164, 0.5973], ["O", 0.2413, 0.4399, 0.4643], ["O", 0.3813, 0.9478, 0.6638], ["O", 0.6261, 0.2521, 0.0245], ["O", 0.0186, 0.1803, 0.3242], ["La", 0.698, 0.8968, 0.4536], ["O", 0.6674, 0.5651, 0.7308], ["O", 0.1393, 0.6202, 0.3541], ["Sm", 0.3692, 0.6425, 0.0027], ["Sm", 0.9057, 0.8579, 0.216], ["O", 0.5069, 0.9647, 0.3992]]}, "structure_after_r2scan": {"lattice_angstrom": [[11.972, -0.136, 0.334], [-0.136, 11.918, 0.442], [0.334, 0.442, 12.03]], "sites_fractional": [["O", 0.3338, 0.8023, 0.3517], ["O", 0.604, 0.0047, 0.125], ["Sm", 0.9655, 0.2972, 0.6546], ["La", 0.0988, 0.5493, 0.5766], ["La", 0.3399, 0.5947, 0.3694], ["O", 0.6593, 0.0621, 0.8733], ["Sm", 0.1097, 0.5787, 0.1753], ["O", 0.14, 0.9466, 0.7764], ["La", 0.3863, 0.5906, 0.6766], ["Sm", 0.0063, 0.8472, 0.6731], ["Sm", 0.2105, 0.0803, 0.6328], ["La", 0.4587, 0.8944, 0.2135], ["O", 0.8926, 0.176, 0.0133], ["O", 0.6708, 0.2044, 0.3171], ["La", 0.8231, 0.5739, 0.8239], ["Sm", 0.7492, 0.242, 0.8983], ["Sm", 0.9718, 0.039, 0.4297], ["O", 0.0529, 0.4986, 0.0077], ["O", 0.6311, 0.9542, 0.6512], ["O", 0.0014, 0.3978, 0.4864], ["O", 0.9923, 0.7186, 0.1353], ["Sm", 0.7969, 0.0377, 0.7011], ["La", 0.2595, 0.3082, 0.8386], ["O", 0.4301, 0.738, 0.8062], ["O", 0.4589, 0.5067, 0.5072], ["La", 0.8999, 0.5824, 0.3962], ["O", 0.5174, 0.248, 0.5305], ["O", 0.5497, 0.7512, 0.5551], ["Sm", 0.6788, 0.8931, 0.9794], ["O", 0.4305, 0.4078, 0.7182], ["O", 0.2463, 0.2036, 0.4715], ["La", 0.5414, 0.4254, 0.8735], ["La", 0.1587, 0.0723, 0.1519], ["Sm", 0.3543, 0.3355, 0.5597], ["Sm", 0.4845, 0.1158, 0.017], ["O", 0.1723, 0.3799, 0.1959], ["La", 0.5122, 0.1099, 0.7167], ["O", 0.5139, 0.8008, 0.0571], ["O", 0.0101, 0.7155, 0.5364], ["Sm", 0.0183, 0.102, 0.8874], ["Sm", 0.1522, 0.5848, 0.874], ["La", 0.9972, 0.328, 0.1014], ["Sm", 0.4087, 0.8549, 0.5177], ["O", 0.9287, 0.4713, 0.7062], ["O", 0.8237, 0.9939, 0.3277], ["O", 0.7333, 0.7558, 0.8598], ["O", 0.9122, 0.9459, 0.8135], ["O", 0.3254, 0.5067, 0.9183], ["O", 0.4147, 0.0229, 0.8812], ["O", 0.8861, 0.1691, 0.5414], ["O", 0.7572, 0.45, 0.4443], ["O", 0.2721, 0.6943, 0.5539], ["O", 0.9646, 0.4669, 0.2655], ["Sm", 0.6036, 0.7652, 0.7329], ["La", 0.8389, 0.2949, 0.3748], ["O", 0.112, 0.9521, 0.5309], ["O", 0.4667, 0.3294, 0.2444], ["Sm", 0.1324, 0.3249, 0.3733], ["O", 0.2058, 0.4846, 0.7208], ["O", 0.3374, 0.1978, 0.7054], ["O", 0.0082, 0.6954, 0.8083], ["O", 0.14, 0.2141, 0.997], ["Sm", 0.3047, 0.8875, 0.8354], ["O", 0.2214, 0.736, 0.9536], ["O", 0.3561, 0.0542, 0.162], ["O", 0.8304, 0.9071, 0.0734], ["O", 0.6346, 0.288, 0.7512], ["O", 0.4084, 0.2802, 0.9588], ["O", 0.1091, 0.2106, 0.7358], ["O", 0.0651, 0.9316, 0.2933], ["O", 0.8781, 0.1816, 0.7817], ["O", 0.818, 0.3119, 0.1806], ["O", 0.0859, 0.9735, 0.026], ["O", 0.8638, 0.9225, 0.5693], ["La", 0.9994, 0.819, 0.9617], ["La", 0.3472, 0.3921, 0.111], ["O", 0.3107, 0.5882, 0.172], ["O", 0.738, 0.4314, 0.9372], ["O", 0.5167, 0.5058, 0.0491], ["La", 0.4952, 0.1696, 0.3615], ["O", 0.8002, 0.7454, 0.3586], ["La", 0.6468, 0.3902, 0.1517], ["La", 0.763, 0.1082, 0.1661], ["Sm", 0.1474, 0.8054, 0.4138], ["La", 0.6186, 0.4214, 0.5879], ["O", 0.2376, 0.451, 0.4614], ["O", 0.3627, 0.9672, 0.6533], ["O", 0.6285, 0.2365, 0.0546], ["O", 0.0166, 0.1908, 0.2954], ["La", 0.7037, 0.882, 0.4615], ["O", 0.6339, 0.5684, 0.7306], ["O", 0.1266, 0.6315, 0.3539], ["Sm", 0.4012, 0.6599, 0.0073], ["Sm", 0.9058, 0.8487, 0.2294], ["O", 0.5242, 0.9584, 0.3894]]}, "run_times": ["r²SCAN and HSE06 on the channel's crystal in our DFT code (4 atoms): 11 s on 16 vCPUs (Intel Xeon).", "melt, quench and vibrations of the glass with PET-MAD, 6 runs (95 atoms): 1,414 to 2,015 s each on 4 vCPUs (AMD EPYC).", "r²SCAN relaxation of the glass in our DFT code, 6 runs (95 atoms): 332 to 1,106 s each on 16 vCPUs (Intel Xeon).", "levels of the glass in our DFT code, once with HSE06 and twice with dielectric-dependent PBE0, 6 runs (95 atoms): 405 to 576 s each on 16 vCPUs (Intel Xeon).", "melt and quench of the insulator on the channel with PET-MAD, 10 runs (272 atoms): 841 to 1,545 s each on 16 vCPUs (AMD EPYC, Intel Xeon).", "r²SCAN relaxation of the stack in our DFT code, 10 runs (362 atoms): 567 to 1,617 s each on 16 vCPUs (Intel Xeon)."]}